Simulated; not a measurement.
{"material": "Tm on InGaP₂(110)", "family": "semiconductors under one contact", "design": {"semiconductor": "InGaP2", "face": "(110)", "contact": "Tm"}, "name": "Tm on InGaP₂(110)", "semiconductor": "InGaP2", "semiconductor_face": "(110)", "contact": "Tm", "contact_structure": "hcp", "contact_space_group": "P6_3/mmc", "spin": "none, so any magnetic order is left out", "terminating_element": null, "segregated_element": null, "method": "Periodic cells of alternating semiconductor and contact, each with two interfaces and its own orientation of the contact, which takes the strain. The learned potential PET-MAD chose each cell's endings and arrangement. Our DFT code then relaxed all but the semiconductor's middle in r²SCAN (PAW, 480 eV). A barrier joins r²SCAN's Fermi level to the bulk's HSE06 band edges through the electrostatic potential in that middle, with spin–orbit coupling in the valence edge. It and the interface energy are means of the cell's two interfaces. The interface energy is against the bulk semiconductor and the strained contact, whose strain energy is the learned potential's, at the chemical potentials given, which are in the middle of any range that is left free, and against the pure element for any added atoms. That with no reservoir has each cell at the potentials that favour it least, of those that the two crystals allow with the difference between the two mixed elements held as given. A relaxation has settled once its forces are under 0.12 eV/Å and the next step promises under 0.03 eV, or once they are under 0.35 eV/Å and two steps have gained under 0.03 eV.", "check_against_measurements": {"summary": "The calculated electron barriers were compared with 84 published values, for cleanly laid metals and a few silicides on 16 semiconductors, and their difference between two semiconductors under one contact was 0.42 eV off (root mean square), or 0.38 eV without two partly finished cases. Diamond, SiC, GaN and ZnO were then set aside, as their barriers had been 0.6 to 1.2 eV off in separate checks of changing the contact, and on the other eleven it was 0.30 eV off, against 0.58 eV for predicting none, with barriers that were 0.16 eV too low on average, and nearly 0.4 eV on ZnS, ZnTe and CdTe. The difference between two contacts on one III–V crystal was worse than predicting none, and so was that between two nitrides or other such compounds on Si or Ge. On Ge, counting a later comparison, six of the seven contacts that were calculated under 0.35 eV measure 0.49 to 0.60. The ordered alloys, InAs, GaSb, AlSb, AlP, BP, BAs, BeTe, CdSe, the polar faces of CdS, compound contacts on any of these but Si and Ge, hole barriers, interface energies and the effect of changing the face are unchecked.", "properties": {"electron barrier": {"bar": "missed, with an error in a change of 0.42 eV, against a bar of 0.40 and 1.50 for predicting no change, once two partly finished cases are counted", "least_change_taken_as_resolved": "0.45 eV"}}, "failed": {"a barrier's change between two contacts on one III–V crystal": "an error in a change of 0.22 eV, against a bar of 0.40 and 0.17 for predicting no change", "a barrier's change between two nitrides or other such compounds on Si or Ge": "an error in a change of 0.36 eV, against a bar of 0.40 and 0.26 for predicting no change"}}, "known_limit": "Where our DFT code holds a lanthanide's 4f shell in the core, it uses pslibrary's PAW files with an added f projector. That projector was set by agreement with VASP, so a repeat in VASP isn't wholly independent.", "notes": ["the 4f electrons of Tm are held in the core, as for a trivalent atom", "every interface is clean and at 0 K; the search lets the outer 3 to 4 Å of each crystal mix, which for a reactive metal can take up most or all of the contact, as that may be only 11 Å thick", "the search is short and can miss the lowest arrangement, and the barriers have no image lowering or band bending", "the k-mesh is shifted to leave out the zone's centre, so states at a band's very edge aren't sampled; a negative barrier means that the Fermi level lies in the band, and its size is rough", "VASP supplied the band edges' small steps from the k-mesh to the true extrema, and the spin–orbit shift", "the learned potential was given Y in place of Tm", "the two mixed elements' chemical potentials differ as the energies of formation of InP and GaP do, or as nearly as the contact allows", "InGaP₂ is an ordered crystal, which stands for the alloy with equal parts"], "caution": "Some of these results are doubtful; see the notes after them.", "electron_barrier_eV": 0.7, "hole_barrier_eV": 1.04, "hse06_band_gap_eV": 1.73, "interface_energy_J_per_m2": -3.59, "interface_energy_with_no_reservoir_J_per_m2": -3.3, "values_are": "means over the cells", "cells_without_a_result": 0, "barrier_standard_error_eV": 0.1, "barrier_standard_error_is": "from the 0.14 eV by which such a contact's cells usually scatter", "chemical_potentials_against_the_elements_eV": {"In": -0.35, "Ga": -0.64, "P": -0.35, "Tm": 0.0}, "cells": [{"contact_face": "(10-11)", "contact_strains_percent": [7.0, -4.8], "area_angstrom2": 45.7, "formula": "Ga12In10P28Tm22", "electron_barrier_eV": 0.65, "hole_barrier_eV": 1.08, "interface_energy_J_per_m2": -3.73, "rough_electron_barriers_at_the_semiconductors_upper_and_lower_faces_from_the_field_in_its_middle_eV": [0.7, 0.6], "depth_of_the_deepest_atom_whose_bonding_differs_from_the_bulks_angstrom": 3.9, "k_mesh": [4, 4, 1], "largest_force_eV_per_angstrom": 0.039, "relaxation_settled": true, "thickest_mixed_layer_angstrom": 5.2, "contact_atoms": 22, "contact_atoms_over_3.6_angstrom_from_the_semiconductors": 4, "structure_from_the_learned_potential": {"lattice_angstrom": [[4.002, 5.714, 0.0], [-4.002, 5.714, 0.0], [-0.711, -1.113, 38.346]], "species": ["Tm", "Tm", "Tm", "Tm", "P", "P", "Tm", "Tm", "Tm", "P", "P", "Tm", "Ga", "Ga", "P", "Tm", "In", "P", "P", "In", "Ga", "P", "Ga", "P", "P", "In", "P", "In", "Ga", "P", "Ga", "P", "P", "In", "P", "In", "Ga", "P", "Ga", "P", "P", "In", "P", "In", "Ga", "P", "Ga", "P", "P", "P", "In", "In", "Tm", "Ga", "Ga", "Tm", "P", "P", "Tm", "Tm", "Tm", "P", "P", "P", "Tm", "Tm", "Tm", "Tm", "Tm", "Tm", "Tm", "Tm"], "cartesian_positions_angstrom": [[-2.19, 5.172, -16.737], [-0.05, 7.851, -16.486], [1.228, 4.526, -16.223], [-0.787, 1.748, -16.169], [-2.292, 7.56, -14.965], [1.619, 6.562, -14.026], [-0.937, 5.56, -13.361], [2.676, 3.93, -13.211], [0.152, 1.591, -12.649], [-3.109, 4.612, -11.872], [-1.444, 7.637, -11.423], [1.138, 7.609, -11.288], [0.582, 4.385, -11.077], [2.993, 5.124, -10.275], [-0.46, 1.746, -9.934], [-1.991, 5.756, -9.608], [1.929, 2.811, -8.184], [0.034, 10.074, -8.077], [0.044, 4.587, -8.04], [-1.813, 2.816, -7.97], [4.002, 5.714, -6.003], [-2.001, 7.021, -6.003], [0.0, 5.714, -6.003], [2.001, 7.021, -6.003], [0.0, 10.119, -4.002], [2.001, 2.857, -4.002], [0.0, 4.406, -4.002], [-2.001, 2.857, -4.002], [4.002, 5.714, -2.001], [-2.001, 7.021, -2.001], [0.0, 5.714, -2.001], [2.001, 7.021, -2.001], [0.0, 10.119, 0.0], [2.001, 2.857, 0.0], [0.0, 4.406, 0.0], [-2.001, 2.857, 0.0], [4.002, 5.714, 2.001], [-2.001, 7.021, 2.001], [0.0, 5.714, 2.001], [2.001, 7.021, 2.001], [0.0, 10.119, 4.002], [2.001, 2.857, 4.002], [0.0, 4.406, 4.002], [-2.001, 2.857, 4.002], [4.002, 5.714, 6.003], [-2.001, 7.021, 6.003], [0.0, 5.714, 6.003], [2.001, 7.021, 6.003], [-0.09, 10.161, 8.072], [0.007, 4.459, 8.111], [-2.026, 8.314, 8.218], [1.821, 8.346, 8.147], [-1.94, 5.427, 9.815], [1.048, 6.306, 9.659], [3.27, 5.341, 10.277], [1.1, 3.081, 11.134], [-0.47, 7.18, 11.361], [-1.491, 3.537, 11.794], [2.248, 6.576, 12.58], [0.094, 9.375, 12.997], [-0.948, 5.648, 13.526], [1.403, 4.084, 13.737], [-3.554, 6.031, 14.566], [0.876, 7.634, 14.976], [-0.4, 2.714, 15.504], [1.889, 5.352, 16.113], [-1.354, 7.252, 16.586], [0.921, 9.964, 16.68], [1.296, 7.333, 19.029], [-0.613, 4.493, 18.898], [2.66, 3.893, 19.364], [0.632, 1.049, 19.258]]}, "structure_relaxed_in_r2scan": {"lattice_angstrom": [[4.002, 5.714, 0.0], [-4.002, 5.714, 0.0], [-0.701, -0.906, 37.633]], "species": ["Tm", "Tm", "Tm", "Tm", "P", "P", "Tm", "Tm", "Tm", "P", "P", "Tm", "Ga", "Ga", "P", "Tm", "In", "P", "P", "In", "Ga", "P", "Ga", "P", "P", "In", "P", "In", "Ga", "P", "Ga", "P", "P", "In", "P", "In", "Ga", "P", "Ga", "P", "P", "In", "P", "In", "Ga", "P", "Ga", "P", "P", "P", "In", "In", "Tm", "Ga", "Ga", "Tm", "P", "P", "Tm", "Tm", "Tm", "P", "P", "P", "Tm", "Tm", "Tm", "Tm", "Tm", "Tm", "Tm", "Tm"], "cartesian_positions_angstrom": [[-2.151, 5.14, -16.552], [-0.052, 7.857, -16.305], [1.134, 4.515, -16.067], [-0.798, 1.711, -15.98], [-2.307, 7.539, -14.869], [1.604, 6.52, -13.883], [-0.966, 5.553, -13.299], [2.489, 3.919, -13.101], [0.158, 1.509, -12.585], [-3.202, 4.588, -11.871], [-1.493, 7.587, -11.439], [1.063, 7.626, -11.386], [0.422, 4.332, -11.042], [2.915, 5.129, -10.248], [-0.575, 1.792, -9.986], [-2.039, 5.724, -9.629], [1.899, 2.751, -8.216], [0.001, 10.08, -8.074], [0.01, 4.604, -8.071], [-1.86, 2.843, -7.968], [4.002, 5.714, -6.003], [-2.001, 7.021, -6.003], [0.0, 5.714, -6.003], [2.001, 7.021, -6.003], [0.0, 10.119, -4.002], [2.001, 2.857, -4.002], [0.0, 4.406, -4.002], [-2.001, 2.857, -4.002], [4.002, 5.714, -2.001], [-2.001, 7.021, -2.001], [0.0, 5.714, -2.001], [2.001, 7.021, -2.001], [0.0, 10.119, 0.0], [2.001, 2.857, 0.0], [0.0, 4.406, 0.0], [-2.001, 2.857, 0.0], [4.002, 5.714, 2.001], [-2.001, 7.021, 2.001], [0.0, 5.714, 2.001], [2.001, 7.021, 2.001], [0.0, 10.119, 4.002], [2.001, 2.857, 4.002], [0.0, 4.406, 4.002], [-2.001, 2.857, 4.002], [4.002, 5.714, 6.003], [-2.001, 7.021, 6.003], [0.0, 5.714, 6.003], [2.001, 7.021, 6.003], [-0.081, 10.118, 8.065], [-0.012, 4.487, 8.142], [-2.045, 8.291, 8.238], [1.805, 8.317, 8.184], [-1.953, 5.382, 9.839], [1.069, 6.216, 9.652], [3.251, 5.124, 10.305], [1.112, 2.967, 11.174], [-0.435, 7.094, 11.365], [-1.492, 3.464, 11.69], [2.264, 6.54, 12.488], [0.123, 9.322, 12.918], [-0.884, 5.48, 13.457], [1.463, 3.984, 13.671], [-3.509, 6.016, 14.283], [0.993, 7.62, 14.845], [-0.337, 2.577, 15.452], [1.871, 5.304, 15.971], [-1.22, 7.371, 16.408], [1.018, 10.133, 16.484], [1.408, 7.467, 18.665], [-0.557, 4.709, 18.548], [2.7, 4.012, 19.016], [0.607, 1.249, 18.839]]}}, {"contact_face": "(0001)", "contact_strains_percent": [7.0, -2.6], "area_angstrom2": 114.3, "formula": "Ga32In32P73Tm50", "electron_barrier_eV": 0.74, "hole_barrier_eV": 0.99, "interface_energy_J_per_m2": -3.46, "rough_electron_barriers_at_the_semiconductors_upper_and_lower_faces_from_the_field_in_its_middle_eV": [0.92, 0.57], "k_mesh": [4, 2, 1], "largest_force_eV_per_angstrom": 0.065, "relaxation_settled": true, "thickest_mixed_layer_angstrom": 8.3, "contact_atoms": 50, "contact_atoms_over_3.6_angstrom_from_the_semiconductors": 2, "structure_from_the_learned_potential": {"lattice_angstrom": [[4.002, 5.714, 0.0], [-12.006, 11.427, 0.0], [-0.903, -0.875, 39.926]], "species": ["P", "P", "Tm", "Tm", "Tm", "Tm", "Tm", "Tm", "Tm", "Tm", "Tm", "P", "P", "P", "P", "P", "Tm", "P", "P", "Tm", "Tm", "Tm", "Tm", "Tm", "Tm", "Ga", "In", "Tm", "In", "Tm", "Ga", "In", "In", "P", "In", "Tm", "P", "P", "Tm", "Ga", "P", "P", "P", "P", "P", "Ga", "Ga", "Ga", "Ga", "P", "In", "In", "In", "In", "In", "P", "P", "P", "P", "Ga", "P", "Ga", "P", "Ga", "P", "Ga", "P", "Ga", "P", "P", "In", "P", "In", "P", "In", "P", "In", "P", "In", "Ga", "P", "Ga", "P", "Ga", "P", "Ga", "P", "Ga", "P", "P", "In", "P", "In", "P", "In", "P", "In", "P", "In", "Ga", "P", "Ga", "P", "Ga", "P", "Ga", "P", "Ga", "P", "P", "In", "P", "In", "P", "In", "P", "In", "P", "In", "Ga", "P", "Ga", "P", "Ga", "P", "Ga", "P", "Ga", "P", "P", "P", "P", "P", "P", "In", "In", "In", "In", "In", "Ga", "Ga", "Tm", "Ga", "Ga", "P", "P", "Ga", "Tm", "P", "P", "Tm", "Tm", "Tm", "Tm", "Tm", "P", "Tm", "Tm", "Tm", "In", "P", "P", "In", "P", "P", "P", "Tm", "Tm", "Tm", "Tm", "Tm", "Tm", "Tm", "Tm", "Tm", "Tm", "P", "Tm", "Tm", "Tm", "Tm", "Tm", "Tm", "Tm", "Tm", "Tm", "Tm"], "cartesian_positions_angstrom": [[-3.824, 5.327, -19.377], [0.084, 1.04, -18.663], [-6.629, 11.327, -18.71], [-4.57, 8.51, -18.783], [0.143, 3.811, -18.008], [-8.572, 8.454, -18.668], [-2.192, 11.582, -17.447], [0.455, 8.243, -18.252], [-7.746, 15.482, -17.814], [-9.512, 12.47, -17.04], [-2.317, 6.04, -17.024], [2.041, 3.608, -16.13], [-6.394, 8.989, -16.879], [-2.222, 8.84, -17.2], [-1.98, 3.384, -16.244], [-6.564, 13.308, -16.67], [2.59, 6.356, -15.878], [-10.873, 10.862, -15.332], [-0.246, 6.509, -15.124], [-5.517, 11.256, -15.32], [-4.238, 8.078, -15.141], [-0.458, 9.323, -14.854], [-8.54, 9.131, -15.109], [-0.077, 3.881, -14.35], [-8.134, 14.38, -14.188], [-7.67, 11.54, -13.536], [1.804, 7.308, -12.989], [-10.582, 11.647, -12.771], [-2.804, 12.307, -14.195], [-1.742, 6.653, -12.679], [-4.524, 5.874, -12.848], [-2.821, 9.77, -12.531], [-5.504, 13.144, -12.556], [-8.486, 9.977, -11.944], [1.607, 3.169, -11.864], [-5.897, 9.116, -12.069], [-0.807, 4.296, -11.664], [-8.034, 15.42, -11.606], [0.414, 9.211, -10.959], [-3.992, 6.344, -10.264], [-6.153, 7.245, -10.077], [1.901, 6.924, -10.128], [-1.797, 7.43, -10.036], [-10.135, 12.716, -10.042], [-5.909, 12.465, -10.133], [-3.821, 11.16, -10.12], [-8.08, 11.388, -9.997], [-0.142, 5.698, -9.839], [-8.095, 17.023, -9.878], [-3.916, 4.58, -8.2], [-5.982, 14.163, -8.132], [-2.017, 2.805, -8.028], [-10.028, 14.262, -8.005], [-6.022, 8.613, -7.971], [-1.927, 8.722, -7.876], [-3.981, 10.12, -7.964], [-8.062, 10.115, -7.988], [-0.034, 4.354, -7.918], [-7.998, 15.749, -7.927], [-8.004, 11.427, -6.003], [-6.003, 12.735, -6.003], [-4.002, 5.714, -6.003], [-2.001, 7.021, -6.003], [-4.002, 11.427, -6.003], [-6.003, 7.021, -6.003], [4.002, 5.714, -6.003], [-10.005, 12.735, -6.003], [0.0, 5.714, -6.003], [2.001, 7.021, -6.003], [-8.004, 10.119, -4.002], [-6.003, 14.284, -4.002], [-4.002, 4.406, -4.002], [-2.001, 8.57, -4.002], [-4.002, 10.119, -4.002], [-6.003, 8.57, -4.002], [-8.004, 15.833, -4.002], [2.001, 2.857, -4.002], [0.0, 4.406, -4.002], [-2.001, 2.857, -4.002], [-8.004, 11.427, -2.001], [-6.003, 12.735, -2.001], [-4.002, 5.714, -2.001], [-2.001, 7.021, -2.001], [-4.002, 11.427, -2.001], [-6.003, 7.021, -2.001], [4.002, 5.714, -2.001], [-10.005, 12.735, -2.001], [0.0, 5.714, -2.001], [2.001, 7.021, -2.001], [-8.004, 10.119, 0.0], [-6.003, 14.284, 0.0], [-4.002, 4.406, 0.0], [-2.001, 8.57, 0.0], [-4.002, 10.119, 0.0], [-6.003, 8.57, 0.0], [-8.004, 15.833, 0.0], [2.001, 2.857, 0.0], [0.0, 4.406, 0.0], [-2.001, 2.857, 0.0], [-8.004, 11.427, 2.001], [-6.003, 12.735, 2.001], [-4.002, 5.714, 2.001], [-2.001, 7.021, 2.001], [-4.002, 11.427, 2.001], [-6.003, 7.021, 2.001], [4.002, 5.714, 2.001], [-10.005, 12.735, 2.001], [0.0, 5.714, 2.001], [2.001, 7.021, 2.001], [-8.004, 10.119, 4.002], [-6.003, 14.284, 4.002], [-4.002, 4.406, 4.002], [-2.001, 8.57, 4.002], [-4.002, 10.119, 4.002], [-6.003, 8.57, 4.002], [-8.004, 15.833, 4.002], [2.001, 2.857, 4.002], [0.0, 4.406, 4.002], [-2.001, 2.857, 4.002], [-8.004, 11.427, 6.003], [-6.003, 12.735, 6.003], [-4.002, 5.714, 6.003], [-2.001, 7.021, 6.003], [-4.002, 11.427, 6.003], [-6.003, 7.021, 6.003], [4.002, 5.714, 6.003], [-10.005, 12.735, 6.003], [0.0, 5.714, 6.003], [2.001, 7.021, 6.003], [-8.069, 15.761, 7.951], [-4.014, 4.348, 7.949], [-8.026, 10.245, 7.974], [-3.986, 10.124, 7.915], [-0.024, 4.383, 8.06], [-6.087, 8.662, 7.917], [-5.964, 14.345, 7.949], [-1.989, 8.482, 8.07], [-2.007, 2.776, 8.112], [-10.073, 14.095, 8.227], [-7.976, 17.342, 9.68], [-3.921, 11.383, 9.884], [-4.766, 5.96, 10.03], [1.947, 6.964, 10.239], [-0.102, 5.278, 10.294], [-5.606, 13.146, 10.178], [-2.203, 7.137, 10.375], [-9.669, 12.182, 10.318], [-7.04, 10.8, 10.505], [-5.861, 8.344, 10.5], [-9.306, 14.395, 11.227], [0.023, 8.076, 11.881], [-6.66, 15.288, 11.804], [0.025, 2.267, 12.173], [-3.625, 9.16, 11.958], [-3.72, 12.966, 12.234], [-1.176, 10.493, 12.505], [1.925, 5.149, 12.579], [-2.224, 5.429, 12.624], [-8.761, 12.65, 13.259], [-5.935, 10.773, 13.592], [-2.025, 3.033, 13.857], [-11.433, 11.418, 13.88], [-4.81, 6.902, 13.985], [-6.168, 13.501, 14.018], [-0.423, 6.602, 14.308], [1.653, 3.36, 14.63], [-4.403, 3.853, 15.095], [-7.949, 15.134, 15.823], [2.074, 6.604, 15.653], [-3.567, 11.885, 15.547], [-0.613, 4.157, 15.906], [-8.552, 9.697, 15.012], [-2.516, 6.87, 16.147], [-5.3, 8.906, 16.122], [-10.429, 12.582, 16.326], [-6.74, 12.126, 16.573], [-2.573, 9.544, 16.968], [-7.962, 8.68, 18.208], [-4.763, 10.854, 18.908], [-8.622, 12.964, 19.12], [-6.865, 15.985, 19.357], [1.452, 4.784, 19.246], [-2.096, 5.133, 19.325], [-0.494, 1.823, 18.832], [0.045, 8.112, 18.262], [-2.818, 8.465, 19.576], [-5.315, 5.941, 18.2]]}, "structure_relaxed_in_r2scan": {"lattice_angstrom": [[4.002, 5.714, 0.0], [-12.006, 11.427, 0.0], [-1.044, -0.662, 39.236]], "species": ["P", "P", "Tm", "Tm", "Tm", "Tm", "Tm", "Tm", "Tm", "Tm", "Tm", "P", "P", "P", "P", "P", "Tm", "P", "P", "Tm", "Tm", "Tm", "Tm", "Tm", "Tm", "Ga", "In", "Tm", "In", "Tm", "Ga", "In", "In", "P", "In", "Tm", "P", "P", "Tm", "Ga", "P", "P", "P", "P", "P", "Ga", "Ga", "Ga", "Ga", "P", "In", "In", "In", "In", "In", "P", "P", "P", "P", "Ga", "P", "Ga", "P", "Ga", "P", "Ga", "P", "Ga", "P", "P", "In", "P", "In", "P", "In", "P", "In", "P", "In", "Ga", "P", "Ga", "P", "Ga", "P", "Ga", "P", "Ga", "P", "P", "In", "P", "In", "P", "In", "P", "In", "P", "In", "Ga", "P", "Ga", "P", "Ga", "P", "Ga", "P", "Ga", "P", "P", "In", "P", "In", "P", "In", "P", "In", "P", "In", "Ga", "P", "Ga", "P", "Ga", "P", "Ga", "P", "Ga", "P", "P", "P", "P", "P", "P", "In", "In", "In", "In", "In", "Ga", "Ga", "Tm", "Ga", "Ga", "P", "P", "Ga", "Tm", "P", "P", "Tm", "Tm", "Tm", "Tm", "Tm", "P", "Tm", "Tm", "Tm", "In", "P", "P", "In", "P", "P", "P", "Tm", "Tm", "Tm", "Tm", "Tm", "Tm", "Tm", "Tm", "Tm", "Tm", "P", "Tm", "Tm", "Tm", "Tm", "Tm", "Tm", "Tm", "Tm", "Tm", "Tm"], "cartesian_positions_angstrom": [[-3.548, 4.671, -19.221], [0.177, 0.976, -18.324], [-6.772, 11.333, -18.524], [-4.545, 8.944, -18.498], [0.129, 3.717, -17.795], [-8.563, 8.356, -18.442], [-1.985, 11.549, -17.527], [0.538, 7.904, -17.932], [-7.66, 15.459, -17.55], [-9.431, 12.446, -16.735], [-2.351, 6.005, -17.017], [2.068, 3.606, -15.974], [-6.439, 9.008, -16.696], [-2.19, 8.816, -16.999], [-1.963, 3.375, -16.056], [-6.563, 13.283, -16.496], [2.692, 6.333, -15.728], [-10.889, 10.854, -15.156], [-0.171, 6.485, -15.13], [-5.484, 11.219, -15.267], [-4.258, 7.993, -15.091], [-0.488, 9.297, -14.816], [-8.593, 9.167, -15.001], [-0.058, 3.901, -14.288], [-8.143, 14.413, -14.046], [-7.708, 11.569, -13.579], [1.783, 7.463, -12.983], [-10.525, 11.624, -12.643], [-2.837, 12.331, -14.238], [-1.728, 6.67, -12.733], [-4.521, 5.907, -12.915], [-2.906, 9.809, -12.629], [-5.482, 13.032, -12.615], [-8.488, 9.94, -11.972], [1.524, 3.113, -11.86], [-5.934, 9.102, -12.171], [-0.862, 4.32, -11.665], [-8.196, 15.561, -11.609], [0.314, 9.192, -10.917], [-3.992, 6.336, -10.352], [-6.142, 7.27, -10.143], [1.868, 6.991, -10.093], [-1.82, 7.439, -10.089], [-10.152, 12.704, -10.008], [-5.934, 12.468, -10.165], [-3.831, 11.151, -10.154], [-8.078, 11.349, -10.036], [-0.151, 5.733, -9.851], [-8.153, 17.084, -9.838], [-3.937, 4.588, -8.18], [-5.975, 14.144, -8.156], [-2.053, 2.837, -8.008], [-10.036, 14.282, -7.994], [-6.016, 8.595, -8.005], [-1.934, 8.719, -7.897], [-3.988, 10.132, -7.972], [-8.062, 10.107, -7.992], [-0.049, 4.374, -7.935], [-7.992, 15.75, -7.928], [-8.004, 11.427, -6.003], [-6.003, 12.735, -6.003], [-4.002, 5.714, -6.003], [-2.001, 7.021, -6.003], [-4.002, 11.427, -6.003], [-6.003, 7.021, -6.003], [4.002, 5.714, -6.003], [-10.005, 12.735, -6.003], [0.0, 5.714, -6.003], [2.001, 7.021, -6.003], [-8.004, 10.119, -4.002], [-6.003, 14.284, -4.002], [-4.002, 4.406, -4.002], [-2.001, 8.57, -4.002], [-4.002, 10.119, -4.002], [-6.003, 8.57, -4.002], [-8.004, 15.833, -4.002], [2.001, 2.857, -4.002], [0.0, 4.406, -4.002], [-2.001, 2.857, -4.002], [-8.004, 11.427, -2.001], [-6.003, 12.735, -2.001], [-4.002, 5.714, -2.001], [-2.001, 7.021, -2.001], [-4.002, 11.427, -2.001], [-6.003, 7.021, -2.001], [4.002, 5.714, -2.001], [-10.005, 12.735, -2.001], [0.0, 5.714, -2.001], [2.001, 7.021, -2.001], [-8.004, 10.119, 0.0], [-6.003, 14.284, 0.0], [-4.002, 4.406, 0.0], [-2.001, 8.57, 0.0], [-4.002, 10.119, 0.0], [-6.003, 8.57, 0.0], [-8.004, 15.833, 0.0], [2.001, 2.857, 0.0], [0.0, 4.406, 0.0], [-2.001, 2.857, 0.0], [-8.004, 11.427, 2.001], [-6.003, 12.735, 2.001], [-4.002, 5.714, 2.001], [-2.001, 7.021, 2.001], [-4.002, 11.427, 2.001], [-6.003, 7.021, 2.001], [4.002, 5.714, 2.001], [-10.005, 12.735, 2.001], [0.0, 5.714, 2.001], [2.001, 7.021, 2.001], [-8.004, 10.119, 4.002], [-6.003, 14.284, 4.002], [-4.002, 4.406, 4.002], [-2.001, 8.57, 4.002], [-4.002, 10.119, 4.002], [-6.003, 8.57, 4.002], [-8.004, 15.833, 4.002], [2.001, 2.857, 4.002], [0.0, 4.406, 4.002], [-2.001, 2.857, 4.002], [-8.004, 11.427, 6.003], [-6.003, 12.735, 6.003], [-4.002, 5.714, 6.003], [-2.001, 7.021, 6.003], [-4.002, 11.427, 6.003], [-6.003, 7.021, 6.003], [4.002, 5.714, 6.003], [-10.005, 12.735, 6.003], [0.0, 5.714, 6.003], [2.001, 7.021, 6.003], [-8.102, 15.744, 7.925], [-4.053, 4.455, 8.012], [-8.037, 10.241, 7.998], [-4.039, 10.071, 7.891], [-0.023, 4.408, 8.07], [-6.111, 8.582, 8.005], [-5.993, 14.361, 7.933], [-1.985, 8.52, 8.074], [-2.05, 2.851, 8.102], [-10.108, 14.074, 8.223], [-7.974, 17.221, 9.742], [-3.769, 11.455, 9.763], [-4.694, 6.04, 10.149], [2.059, 7.091, 10.261], [-0.024, 5.361, 10.282], [-5.558, 13.095, 10.105], [-2.142, 7.175, 10.443], [-9.619, 12.123, 10.253], [-6.966, 10.793, 10.451], [-5.805, 8.387, 10.638], [-9.238, 14.33, 11.219], [0.118, 8.021, 11.942], [-6.586, 15.188, 11.711], [0.119, 2.332, 12.308], [-3.498, 9.209, 11.87], [-3.796, 12.94, 12.139], [-1.042, 10.418, 12.464], [2.127, 5.135, 12.442], [-2.17, 5.462, 12.646], [-8.68, 12.568, 13.161], [-5.878, 10.734, 13.482], [-1.995, 3.08, 13.819], [-11.337, 11.372, 13.707], [-4.841, 6.937, 13.827], [-6.147, 13.468, 13.921], [-0.412, 6.704, 14.37], [1.735, 3.423, 14.472], [-4.334, 3.865, 15.037], [-7.878, 15.073, 15.636], [2.17, 6.564, 15.467], [-3.535, 11.878, 15.474], [-0.544, 4.119, 15.759], [-8.53, 9.68, 14.86], [-2.596, 6.82, 16.008], [-5.336, 8.872, 16.036], [-10.393, 12.586, 16.051], [-6.816, 12.019, 16.426], [-2.594, 9.514, 16.743], [-7.976, 8.597, 17.982], [-4.77, 10.876, 18.634], [-8.764, 13.208, 18.8], [-6.892, 16.096, 19.028], [1.47, 4.908, 18.918], [-2.095, 4.985, 18.89], [-0.403, 1.889, 18.495], [0.078, 7.928, 17.927], [-2.821, 8.262, 19.282], [-5.381, 5.87, 18.175]]}}], "notes_on_the_results": {"notes": ["in cells 1 and 2 the two interfaces together are rich in the semiconductor's anions, as the search could choose among a face's endings and add atoms; a real contact with fewer to draw on could have another barrier", "in all of its cells the two crystals have mixed, so the interface isn't abrupt: the barrier there is that of the mixed layer found, and not of the contact's own crystal and face, and the interface energy includes the heat of that reaction, as far as this thin cell and short search let it go", "the search could add or remove atoms at the chemical potentials given, as if from a reservoir, and the interface energy includes what that gained; had the two crystals been their only source, with pure elements left over or the alloy's proportions shifted, the same cells would give −3.30 J/m², or less if those elements reacted in turn", "in cell 2 the thin contact has sheared, changed its structure or lost its order, as most atoms in its middle have left its crystal's sites, and the interface energy includes what that gained", "the learned potential has this contact's own cell up to 4% from r²SCAN's, so its choice of cells, and the strain energy that the interface energy rests on, are less sure"]}, "run_times": ["structure search with the learned potential PET-MAD, 4 runs (72 to 198 atoms): 248 to 877 s each on 16 vCPUs (AMD EPYC, Intel Xeon).", "r²SCAN relaxation in our DFT code, 2 runs (72 to 187 atoms): 78 to 807 s each on 16 vCPUs (AMD EPYC, Intel Xeon).", "r²SCAN single point in our DFT code (72 atoms): 205 s on 16 vCPUs (AMD EPYC).", "r²SCAN single point in our DFT code (187 atoms): 153 s on 60 vCPUs (Intel Xeon)."]}